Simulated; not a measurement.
{"formula": "AcNiRhO6", "space_group": "P312", "property": "relaxed structure and formation energy", "method": {"name": "r²SCAN+U (U = 2.4 eV on Ni)", "program": "dft", "known_error": "On oxides and halides with a U in our tests, it missed measured formation enthalpies by 0.03 eV per atom and volumes by 1% on average."}, "notes": ["A learned potential took the relaxation's first steps, and DFT finished it. No distortion of lower symmetry was looked for, except any that an order of spins or orbitals brings, so the crystal may be unstable against one.", "The values with spin–orbit coupling rest on a further run, with no atom moved and the spins started along c. All the others leave it out.", "The hull is built from a list of measured and predicted phases of these elements, in the same method. Most of those were relaxed by a learned potential and then loosely by DFT, which in a few left the potential's cell as it was.", "The energies of the metals with a U, and of O₂, F₂ and Cl₂, each have a shift that is fitted to measured formation enthalpies.", "Through its 6 O, Ni shares edges with 3 Rh, and corners with 6 Ac. Through its 6 O, Rh shares edges with 3 Ni, and corners with 6 Ac. Through its 6 O, Ac shares corners with 6 Ni and 6 Rh.", "The formation energy is relative to Ni's fitted energy, fcc Rh, fcc Ac and O₂'s fitted energy.", "Our list of phases has no other structure of this formula, so none was compared.", "Actinium has no stable isotope, so this crystal is radioactive.", "Its gap is called direct or indirect in the zone of the magnetic cell, which is twice as large as the crystal's primitive cell and folds its bands.", "The magnetic orders were compared without spin–orbit coupling, which is strong on Rh, and can change which is lowest.", "r²SCAN+U can choose the wrong magnetic order, or give one to a crystal that really has none."], "caution": "Some of these results are doubtful; see the notes after them.", "structure": {"cell": {"a": 5.045, "c": 5.356}, "sites": [["Ni", "1a", 0, 0, 0], ["Rh", "1c", "1/3", "2/3", 0], ["Ac", "1f", "2/3", "1/3", 0.5], ["O", "6l", 0.0405, 0.3211, 0.1989]], "relaxed_in": "r²SCAN+U (U = 2.4 eV on Ni)", "before_relaxation": {"source": "a calculated one from the Alexandria database", "space_group": "P312", "cell": {"a": 5.116, "c": 5.36}, "sites": [["Ni", "1a", 0, 0, 0], ["Rh", "1c", "1/3", "2/3", 0], ["Ac", "1f", "2/3", "1/3", 0.5], ["O", "6l", 0.0371, 0.3216, 0.2008]]}}, "values": {"formation_energy_eV_per_atom": -1.656, "energy_above_hull_meV_per_atom": 81, "band_gap_eV": 0.46, "gap_is_direct": false, "least_direct_gap_eV": 0.57, "density_g_per_cm3": 6.82, "volume_Å3_per_atom": 13.12, "magnetic_order": "antiferromagnetic", "kind_of_order_is_decided_in_this_method": true, "net_moment_μB_per_formula_unit": 0.0, "formation_energy_with_spin_orbit_eV_per_atom": -1.657, "band_gap_with_spin_orbit_eV": 0.4, "dimensions_of_bonding": 3, "is_polar": false, "nearest_neighbours_Å": {"Ni–O": 1.86, "Rh–O": 1.94, "Ac–O": 2.51}, "neighbours": {"Ni": "6 O at 1.86 Å [NiO₆ octahedron, angles 82 to 98°]", "Rh": "6 O at 1.94 Å [RhO₆ octahedron, angles 78 to 98°]", "Ac": "6 O at 2.51 Å [AcO₆ octahedron, angles 83 to 99°]", "O": "1 Ni at 1.86 Å, 1 Rh at 1.94 Å (Ni–O–Rh 100°) and 1 Ac at 2.51 Å"}, "shortest_distances_of_other_pairs_Å": {"Ni–Rh": 2.91, "Ni–Ac": 3.96, "Rh–Ac": 3.96}, "lowest_mixture_of_other_formulas": [{"formula": "Ac4Rh6O19", "space_group": "I23", "share_of_atoms": 0.537, "formation_energy_eV_per_atom": -2.034, "structure_is_from": "Alexandria"}, {"formula": "AcNiO3", "space_group": "Pm-3m", "share_of_atoms": 0.185, "formation_energy_eV_per_atom": -2.481, "structure_is_from": "the Materials Project"}, {"formula": "Ni7O8", "space_group": "Fm-3m", "share_of_atoms": 0.159, "formation_energy_eV_per_atom": -1.166, "structure_is_from": "our own calculations"}, {"formula": "O2", "share_of_atoms": 0.119}], "energy_above_that_mixture_meV_per_atom": 81}, "notes_on_the_results": {"notes": ["Occupations of the d shells' natural orbitals, out of 1 for each spin, with U = 2.4 eV on Ni: Ni, majority 1.00, 0.98 × 2, 0.57 × 2 and minority 1.00 × 3, 0.49 × 2.", "The crystal has moments on Rh, which has no U, and in our tests on such compounds the gap in r²SCAN+U was typically a third of HSE06's."]}, "run_times": {"relaxation_and_ground_state": ["The learned potential PET-OMat, first guess at the structure, which DFT may not use (9 atoms): 11 s on 4 vCPUs (AMD EPYC).", "r²SCAN+U single point, 21 runs: from 7 s (9 atoms, 5×5×5 k-mesh, light settings) to 1.8 min (9 atoms, 81 k-points, spin-polarised) on 4 vCPUs, summing to 20 min.", "r²SCAN+U single point, 4 runs (spin-polarised): from 16 s (18 atoms, 90 k-points, light settings) to 1.8 min (36 atoms, 48 k-points, light settings) on 16 vCPUs, summing to 3.5 min.", "r²SCAN+U search for the lowest filling of the orbitals, 2 runs (9 atoms, 3×3×3 k-mesh, spin-polarised, light settings): 32 to 34 s each on 4 vCPUs (Intel Xeon).", "r²SCAN+U relaxation (9 atoms, 6×6×6 k-mesh, spin-polarised, 6 steps): 2.0 min on 16 vCPUs (Intel Xeon).", "r²SCAN+U single point with band energies, 3 runs (18 atoms, 256 k-points, spin-polarised): from 46 s (bands at 21 k-points) to 1.7 min (bands at 88 k-points) on 16 vCPUs (Intel Xeon), summing to 3.2 min.", "r²SCAN+U single point with band energies (18 atoms, 75 k-points, bands at 13 k-points, spin-polarised): 72 s on 4 vCPUs (Intel Xeon).", "r²SCAN+U+SOC single point with band energies (18 atoms, 75 k-points, bands at 13 k-points): 3.2 min on 16 vCPUs (Intel Xeon).", "Together these used 4.7 vCPU-hours."]}}